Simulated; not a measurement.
{"formula": "CaAu2F8", "space_group": "Pnnm", "property": "band gap under pressure", "method": {"name": "r²SCAN, from cells of slightly less and more volume with the shape and atoms relaxed, at 0 K", "program": "dft", "known_error": "In our tests of r²SCAN on nine mostly stiff crystals without moments, the gap's dE/d ln V was on average 1.0 eV from the measured one and its dE/dP 7 meV per GPa, though a soft crystal's error per GPa can be many times that."}, "notes": ["The slopes leave out spin–orbit coupling, which can change them.", "The remaining notes are on the crystal's structure and ground state.", "In our tests on compounds of Rh, Ir, Pd, Pt or Au with oxygen or a halogen, the gap in r²SCAN was typically 30 to 50% narrower than HSE06's, which may itself be too wide.", "With spin–orbit coupling a gap in r²SCAN is usually too narrow, so it needn't be nearer the real one than the gap without."], "caution": "Some of these results are doubtful; see the notes after them.", "values": {"gap_slope_with_pressure_meV_per_GPa": -47.5, "gap_slope_with_log_volume_eV": 0.81, "least_direct_gap_slope_with_log_volume_eV": 0.85, "hydrostatic_bulk_modulus_GPa": 17.0}, "structure": {"cell": {"a": 5.538, "b": 10.962, "c": 5.667}, "sites": [["Ca", "2a", 0, 0, 0], ["Au", "4g", 0.1868, 0.3073, 0], ["F", "8h", 0.1559, 0.1776, 0.2281], ["F", "8h", 0.2146, 0.432, 0.2394]], "relaxed_in": "r²SCAN", "starting_structure": "a guess, made by putting other elements into another crystal's structure, and relaxing or resizing it with learned potentials"}, "ground_state": {"method": "r²SCAN", "program": "dft", "energy_above_hull_meV_per_atom": 28, "band_gap_eV": 3.04, "band_gap_with_spin_orbit_eV": 2.84, "magnetic_order": "none"}, "notes_on_the_results": {"notes": ["With 2% less and more volume (steps of 0.02 in ln V), and the shape and atoms relaxed, the pressure changes by +0.39 and −0.29 GPa, which is a bulk modulus of 17.0 GPa. Each 1% of volume changes a by 0.95%, b by −0.19% and c by 0.24%.", "The r²SCAN gap changes by −20 meV when squeezed and by +12 meV when stretched, so dE/d ln V is 0.81 eV and dE/dP is −47.5 meV per GPa. The two sides differ, so that slope is rough.", "The least direct gap changes by −18 meV when squeezed and by +16 meV when stretched, so its dE/d ln V is 0.85 eV and its dE/dP is −50.0 meV per GPa.", "Its elastic constants didn't settle whether the structure is mechanically stable, and these results are for it with its symmetry kept.", "A slope of under 1 eV in the volume is within the method's error, so even its sign is unsure.", "The remaining notes are on the crystal's structure and ground state.", "The crystal's relaxation began in space group P2_1/c with 22 atoms in the primitive cell, and ended within 0.03 Å of the higher symmetry of space group Pnnm.", "The crystal lies 28 meV per atom above another structure of this formula, one built by analogy with a form of CdAu₂F₈, in space group P4/mcc."]}, "run_times": {"this_property": ["r²SCAN relaxation in a fixed cell, 7 runs (22 atoms, 120 k-points): from 25 s (3 steps) to 48 s (1 step) on 16 vCPUs (Intel Xeon), summing to 4.2 min.", "r²SCAN single point with band energies, 3 runs (22 atoms, bands at 48 k-points): from 12 s (24 k-points) to 15 s (36 k-points) on 16 vCPUs (Intel Xeon), summing to 39 s.", "Together these used 78 vCPU-minutes."]}}